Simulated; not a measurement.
{"formula": "MgCo4B4", "space_group": "Cmme", "property": "electric field gradients and quadrupole couplings", "method": {"name": "r²SCAN", "program": "dft", "known_error": "In our tests on 74 crystals, none a known magnet or with a U, 83 quadrupole couplings lay typically 10% from the measured ones, but small ones can be far off, and in four salts with nearly degenerate d orbitals Fe's Mössbauer splittings were mostly 1.6 to 3 times too large."}, "notes": ["The gradients are for atoms at rest. Vzz is the tensor's principal value of largest size. A coupling is the size of eQVzz/h, for the isotope's tabulated quadrupole moment Q (Stone, IAEA, INDC(NDS)-0833, 2021). A site's number counts its element's sites in the structure's order.", "The gradients are those of the magnetic state, whose order, uneven filling of the orbitals or slight distortion can give a site a gradient or an asymmetry that the structure's symmetry forbids. Where it makes a site's atoms differ, the largest is given. An NQR line leaves out the hyperfine field of that order, which would split it.", "The remaining notes are on the crystal's structure and ground state.", "r²SCAN can give a metal moments that are too large, or that the real one lacks, and can choose the wrong order."], "caution": "Some of these results are doubtful; see the notes after them.", "structure": {"cell": {"a": 9.43, "b": 9.435, "c": 3.86}, "sites": [["Mg", "4a", 0.25, 0, 0], ["Co", "8m", 0, 0.1198, 0.3624], ["Co", "8n", 0.1294, 0.25, 0.8625], ["B", "8m", 0, 0.0729, 0.8572], ["B", "8n", 0.1783, 0.25, 0.3578]], "relaxed_in": "r²SCAN", "starting_structure": "a guess, made by putting other elements into a known structure and scaling its cell"}, "values": {"sites": {"Mg": {"Vzz_1e21_V_per_m2": 2.72, "asymmetry": 0.45, "isotope": "25Mg", "quadrupole_coupling_size_MHz": 13.1, "highest_NQR_line_MHz": 3.79}, "Co1": {"Vzz_1e21_V_per_m2": -3.29, "asymmetry": 0.45, "isotope": "59Co", "quadrupole_coupling_size_MHz": 33.4, "highest_NQR_line_MHz": 7.01}, "Co2": {"Vzz_1e21_V_per_m2": -1.96, "asymmetry": 0.55, "isotope": "59Co", "quadrupole_coupling_size_MHz": 19.9, "highest_NQR_line_MHz": 4.12}, "B1": {"Vzz_1e21_V_per_m2": 1.21, "asymmetry": 0.47, "Vzz_axis": "along a", "isotope": "11B", "quadrupole_coupling_size_MHz": 1.19, "highest_NQR_line_MHz": 0.615}, "B2": {"Vzz_1e21_V_per_m2": 1.61, "asymmetry": 0.28, "Vzz_axis": "along b", "isotope": "11B", "quadrupole_coupling_size_MHz": 1.58, "highest_NQR_line_MHz": 0.8}}}, "ground_state": {"method": "r²SCAN", "program": "dft", "energy_above_hull_meV_per_atom": 0, "magnetic_order": "antiferromagnetic"}, "notes_on_the_results": {"notes": ["By Löwdin's projections, B1's p orbital along the axis of Vzz holds 0.91 electrons, and the two across it 0.97 each on average; B2's p orbital along the axis of Vzz holds 0.81 electrons, and the two across it 0.97 each on average. These counts move charge from anions to cations, so they compare only between sites with like neighbours, and to about 0.03 electron. In our tests an imbalance of under 0.2 electron followed the gradient poorly.", "At Mg, Co1 and Co2, a coarser mesh of k-points may change the gradient by up to a quarter, or by 0.04 × 10²¹ V/m² where it is small.", "The remaining notes are on the crystal's structure and ground state.", "The crystal's relaxation began in space group P4_2/n with 18 atoms in the primitive cell, and didn't keep that symmetry."]}, "run_times": {"this_property": ["r²SCAN single point with electric field gradients, 2 runs (36 atoms, spin-polarised): 2.4 min (144 k-points) and 4.6 min (288 k-points) on 16 vCPUs (Intel Xeon).", "r²SCAN single point (36 atoms, 256 k-points, spin-polarised): 3.6 min on 16 vCPUs (Intel Xeon).", "Together these used 2.8 vCPU-hours."]}}